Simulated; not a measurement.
{"formula": "Ag3CuS2", "space_group": "I4_1/amd", "property": "the gap's shift by zero-point motion and by warming, and its slope", "method": {"name": "the gap with temperature, starting from the crystal as relaxed in r²SCAN", "program": "VASP 6.6.1; our DFT code; the learned potential PET-OMAD; the learned potential PET-MAD", "settings": {"functional": "r2SCAN"}, "run_in": "r²SCAN", "in_general": "Second-order perturbation theory (Allen, Heine and Cardona, non-adiabatic) shifts the ground state's band edges by PBEsol's or r²SCAN's harmonic phonons, corrected for long polar waves. Thermal expansion comes from a learned potential, which relaxes the crystal itself, and its effect from the ground state's method. Anharmonicity, spin–orbit coupling and excitons are omitted. PBE's zero-point shifts mostly lie within 25% of measured ones (Miglio and others, 2020), and slopes are usually too gentle. A run that names no functional takes r²SCAN where the tool allows that for the crystal, and otherwise PBEsol. In our tests on 15 crystals, r²SCAN's zero-point shifts were 40% over measured ones at the median. PBEsol's shifts are ABINIT's or Quantum ESPRESSO 7.5's, with our own pseudopotentials. r²SCAN's are VASP's, from displaced supercells. Our scripts join the sums and work out α, the expansion, supercells' force constants and, outside ABINIT, the longest waves."}, "structure": {"origin_choice": 2, "cell": {"a": 8.537, "c": 12.064}, "sites": [["Ag", "8c", 0, 0, 0], ["Ag", "16g", 0.3153, 0.5653, 0.875], ["Cu", "8e", 0, 0.25, 0.2245], ["S", "16h", 0, -0.0023, 0.2131]], "relaxed_in": "r²SCAN", "starting_structure": "a measured one from the Crystallography Open Database"}, "values": {"zero-point_shift_of_the_gap_with_r²SCAN's_phonons_in_meV": null, "shift_of_the_gap_at_300_K_from_the_static_crystal's_with_r²SCAN's_phonons_in_meV": null, "change_of_the_gap_with_temperature_near_300_K_with_r²SCAN's_phonons_in_meV/K": null, "change_of_the_gap_with_temperature_near_300_K_at_a_fixed_lattice_with_r²SCAN's_phonons_in_meV/K": null, "zero-point_shift_of_the_gap_at_a_fixed_lattice_with_r²SCAN's_phonons_in_meV": null, "shift_of_the_gap_at_300_K_at_a_fixed_lattice_with_r²SCAN's_phonons_in_meV": null, "band_gap_at_300_K_with_r²SCAN's_phonons_in_eV": null, "Fröhlich_coupling_α_of_the_more_strongly_coupled_carrier_with_r²SCAN's_phonons": null}, "notes_on_the_results": {"notes": ["The gap with temperature, by the non-adiabatic theory of Allen, Heine and Cardona in VASP, with r²SCAN's electrons and harmonic phonons in the ground state's own cell: no result. In r²SCAN it has an imaginary phonon, of 3i meV, away from Γ, so there are no harmonic vibrations to average over. So soft a mode depends on the functional and the meshes, and needn't mean that the crystal distorts. That phonon's wave vector is (0, 0, 1), in the reciprocal axes of the printed cell."]}, "run_times": {"this_calculation": ["Our DFT code, r²SCAN single point (24 atoms, 5×5×5 k-mesh): 36 s on 4 vCPUs (Intel Xeon).", "Our DFT code, r²SCAN DFPT permittivity and Born charges with their ground state (24 atoms, 5×5×5 k-mesh, further k-points of its own for the field's response): 1.8 min on 16 vCPUs (AMD EPYC).", "The learned potential PET-OMAD, relaxation, and quasi-harmonic phonons in supercells (24-atom unit cell): 3.7 min on 4 vCPUs (AMD EPYC).", "The learned potential PET-MAD, relaxation, and quasi-harmonic phonons in supercells (24-atom unit cell): 5.1 min on 4 vCPUs (AMD EPYC)."]}}